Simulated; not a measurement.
{"formula": "Na2[B(OH)4]Cl", "space_group": "P4/nmm", "property": "lattice thermal conductivity", "of": {"temperature_K": 300}, "method": {"name": "the phonons' Boltzmann equation with three-phonon, four-phonon and isotope scattering, and wave-like tunnelling between branches, on forces from r²SCAN", "program": "The DFT code, and phono3py 4.13, with our own scripts for the force constants, the four-phonon rates and the isotopes' scattering", "known_error": "In our test of r²SCAN near 300 K on 44 crystals that are bonded in three dimensions, it lay typically 13% above single crystals' measured values and 50% above polycrystals', and one in ten was off by a factor of 2. None of those was a metal or a magnet, or held hydrogen. Our first tests had four-phonon rates from the quartic constants alone. With this record's method, on r²SCAN's or r²SCAN+rVV10's forces from the DFT code, 68 crystals' conductivities near 300 K lay a median of 12% above their measured values, and missed them by a factor of 1.3 on average. Most of those have no molecular ion."}, "notes": ["The conductivity is a mean over directions, for the perfect lattice as it is at 0 K, whether or not that survives to this temperature.", "The force constants were fitted to the forces in 58 randomly displaced supercells, with Born charges found by perturbation theory with r²SCAN.", "The strongest bonds set the cubic forces' share, which says little of a loosely held atom.", "The carriers' medians are weighted by the heat that each mode carries, and that of the free path needn't be the product of the other two. These medians follow whichever modes still carry the heat, so more scattering can raise them.", "Branches are counted from the lowest at each wavevector.", "The phonons' mesh has 225 wavevectors, and a listed mode's share of the heat is that of all its equivalent wavevectors together. The modes nearest Γ also stand for the longer waves that the mesh misses, so their shares, and those of the lowest frequencies, depend on the mesh. The four-phonon rates are sampled at random, so the lifetime and share of a mode that is scattered mostly that way can be far off.", "Tunnelling between branches is in the conductivity, and is left out of the shares of the heat and of the medians.", "Hydrogen's zero-point motion is large, and its effect on the force constants is left out. In our test, r²SCAN gave LiH 1.5 times its measured conductivity, and NaH 3 times a pressed pellet's.", "Wavevectors q are in the reciprocal axes of the conventional cell.", "The remaining notes are on the crystal's structure and ground state.", "The gap in r²SCAN is typically 20 to 30% too narrow, by our tests."], "structure": {"origin_choice": 2, "cell": {"a": 7.222, "c": 4.799}, "sites": [["Na", "4d", 0, 0, 0], ["H", "8i", 0.25, 0.0195, 0.4348], ["B", "2b", 0.75, 0.25, 0.5], ["O", "8i", 0.25, 0.5871, 0.3125], ["Cl", "2c", 0.25, 0.25, 0.7627]], "relaxed_in": "r²SCAN", "starting_structure": "a measured one from the Crystallography Open Database"}, "values": {"conductivity_W_per_m_K": 3.0, "conductivity_by_axis_W_per_m_K": {"a": 3.1, "b": 3.1, "c": 2.7}, "isotopically_pure_conductivity_W_per_m_K": 3.0, "conductivity_in_100_nm_grains_W_per_m_K": 2.6, "conductivity_by_axis_within_one_100_nm_grain_W_per_m_K": {"a": 2.8, "b": 2.8, "c": 2.4}, "frequency_below_which_heat_is_carried_in_100_nm_grains_cm-1": {"50%": 91, "90%": 223}, "percent_of_heat_by_the_lowest_three_branches_in_100_nm_grains": 55, "lattice_thermal_diffusivity_mm2_per_s": 1.3, "isochoric_heat_capacity_MJ_per_m3_K": 2.32, "heat_carriers": {"median_free_path_nm": 8.1, "median_speed_km_per_s": 2.6, "median_lifetime_ps": 2.9, "percent_of_heat_capacity_that_carries_half_the_heat": 2.9}, "frequency_below_which_heat_is_carried_cm-1": {"50%": 82, "90%": 207}, "percent_of_heat_by_frequency_cm-1": {"0 to 100": 62, "100 to 200": 27, "200 to 300": 3, "300 to 400": 0, "400 to 500": 1, "500 to 600": 1, "over 600": 5}, "percent_of_heat_by_branch": {"1": 24, "2": 15, "3": 20, "4": 6, "5": 3, "6": 2, "7 to 72": 29}, "modes_that_carry_the_most_heat": [{"branch": 3, "at": "q = (1/5, 0, 0)", "equivalent_wavevectors": 4, "frequency_cm-1": 50, "speed_km_per_s": 5.2, "lifetime_ps": 10, "percent_of_heat": 6.6}, {"branch": 1, "at": "q = (1/5, 0, 1/9)", "equivalent_wavevectors": 8, "frequency_cm-1": 36, "speed_km_per_s": 2.9, "lifetime_ps": 16, "percent_of_heat": 4.9}, {"branch": 1, "at": "q = (1/5, 1/5, 0)", "equivalent_wavevectors": 4, "frequency_cm-1": 41, "speed_km_per_s": 3.0, "lifetime_ps": 20, "percent_of_heat": 3.4}, {"branch": 3, "at": "q = (1/5, 0, 1/9)", "equivalent_wavevectors": 8, "frequency_cm-1": 68, "speed_km_per_s": 5.3, "lifetime_ps": 3.0, "percent_of_heat": 2.9}, {"branch": 3, "at": "q = (0, 0, 1/9)", "equivalent_wavevectors": 2, "frequency_cm-1": 42, "speed_km_per_s": 5.3, "lifetime_ps": 9.2, "percent_of_heat": 2.3}, {"branch": 3, "at": "q = (1/5, 1/5, 1/9)", "equivalent_wavevectors": 8, "frequency_cm-1": 82, "speed_km_per_s": 4.8, "lifetime_ps": 2.6, "percent_of_heat": 1.8}, {"branch": 2, "at": "q = (1/5, 1/5, 1/9)", "equivalent_wavevectors": 8, "frequency_cm-1": 48, "speed_km_per_s": 3.0, "lifetime_ps": 6.1, "percent_of_heat": 1.8}, {"branch": 1, "at": "q = (1/5, 0, 2/9)", "equivalent_wavevectors": 8, "frequency_cm-1": 55, "speed_km_per_s": 2.9, "lifetime_ps": 6.2, "percent_of_heat": 1.5}], "heat_capacity_weighted_anharmonic_linewidth_percent_of_frequency": 2.5, "cubic_forces_at_classical_thermal_displacements_percent_of_harmonic": 17, "four_phonon_percent_of_heat_carrying_phonons_scattering": 16, "tunnelling_percent_of_conductivity": 14}, "ground_state": {"method": "r²SCAN", "program": "dft", "energy_above_hull_meV_per_atom": 0, "magnetic_order": "none"}, "notes_on_the_results": {"notes": ["The isotopes' scattering is by Tamura's formula, with each atom's density of modes from our own sum over 13,888 wavevectors, in place of phono3py's widths.", "The four-phonon rates are our own sum of the golden rule. Beside the quartic constants, their amplitude has the cubic ones in second order, which cancel much of the quartic term where stiff bonds swing.", "Resonances, which the three-phonon rates already count, are subtracted from the four-phonon ones, and a rate that then falls below zero is set to zero.", "The conductivity would be 19% higher without four-phonon scattering, and 1% higher in the relaxation-time approximation.", "Our own correction for the longest sound waves, which phono3py's mesh samples poorly, gives 10% of the conductivity.", "The grains' walls are taken to scatter every phonon. The conductivity in grains includes 0.43 W/(m K) of tunnelling, which was calculated again with the walls' scattering added to the modes' widths. The values by axis within one grain include tunnelling.", "Tunnelling isn't calculated again for the mean values without four-phonon scattering and with one isotope of each element, but is held at 0.43 W/(m K).", "By the fitted force constants, the lowest optical mode at Γ is 119 cm⁻¹, moving the atoms mostly perpendicular to c, with 49% of its kinetic energy on Cl and 42% on O; and the lowest mode of the waves that double the cell, at X, is 68 cm⁻¹, moving the atoms mostly perpendicular to c, with 36% of its kinetic energy on O, 30% on Na and 26% on Cl. A mode can be low because its atoms are heavy, so these shares needn't show which atom is held most loosely.", "A separate calculation of its harmonic spectrum, by frozen waves, found no imaginary mode at its own wavevectors."]}, "run_times": {"this_property": ["Drawing of randomly displaced supercells: 2 s on 4 vCPUs (AMD EPYC).", "r²SCAN single point, 58 runs: from 4 s (96 atoms, 4 k-points) to 15 s (120 atoms, 6 k-points) on 16 vCPUs (AMD EPYC), summing to 8.7 min.", "r²SCAN single point, 4 runs (72 atoms, 4 k-points): 12 to 15 s each on 4 vCPUs (AMD EPYC), summing to 54 s.", "r²SCAN DFPT permittivity and Born charges with their ground state (24 atoms, 48 k-points, further k-points of its own for the field's response): 14 s on 16 vCPUs (AMD EPYC).", "phono3py and our own script, phonon Boltzmann transport with three-phonon scattering and randomly sampled four-phonon processes, after a fit of force constants to given forces (24 atoms, 225 three-phonon q-points): 27 min on 16 vCPUs (AMD EPYC).", "Together these used 9.7 vCPU-hours."]}}